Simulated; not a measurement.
{"formula": "Cu3MnO6", "space_group": "P2_1/c", "property": "relaxed structure and formation energy", "method": {"name": "r²SCAN+U (U = 1.7 eV on Mn)", "program": "dft", "known_error": "On oxides and halides with a U in our tests, it missed measured formation enthalpies by 0.03 eV per atom and volumes by 1% on average. Its competing phases and elements may have used any of our builds. Put on one zero, their energies agreed within 0.13 meV per atom in nine of ten, but about one magnetic run in fifty ended in another state."}, "notes": ["The hull is built from a list of measured and predicted phases of these elements, in the same method. Most of those were relaxed by a learned potential and then loosely by DFT, which in a few left the potential's cell as it was.", "The energies of the metals with a U, and of O₂, F₂ and Cl₂, each have a shift that is fitted to measured formation enthalpies.", "A label such as Cu1 counts that element's sites, in the structure's order.", "The formation energy is relative to fcc Cu, Mn's fitted energy and O₂'s fitted energy.", "r²SCAN binds monovalent Cu in oxides too weakly against divalent Cu and the metal, by about 0.1 eV for each Cu atom in our test against measurement. So it makes Cu₂O unstable against CuO and Cu, though the real one is stable.", "r²SCAN+U can choose the wrong magnetic order, or give one to a crystal that really has none."], "caution": "Some of these results are doubtful; see the notes after them.", "structure": {"cell": {"a": 4.699, "b": 4.863, "c": 9.742, "beta": 120.35}, "sites": [["Cu", "2a", 0, 0, 0], ["Cu", "4e", 0.2002, 0.0725, 0.7043], ["Mn", "2d", 0.5, 0, 0.5], ["O", "4e", 0.1048, 0.1929, 0.4289], ["O", "4e", 0.1925, 0.701, 0.3995], ["O", "4e", 0.4469, 0.1023, 0.2979]], "relaxed_in": "r²SCAN+U (U = 1.7 eV on Mn)", "before_relaxation": {"source": "a calculated one from the Open Quantum Materials Database", "space_group": "P2_1/c", "cell": {"a": 4.907, "b": 4.996, "c": 9.013, "beta": 121.14}, "sites": [["Cu", "2a", 0, 0, 0], ["Cu", "4e", 0.2035, 0.0461, 0.7076], ["Mn", "2d", 0.5, 0, 0.5], ["O", "4e", 0.1318, 0.1816, 0.4615], ["O", "4e", 0.2009, 0.6956, 0.3897], ["O", "4e", 0.4249, 0.1108, 0.2834]]}}, "values": {"formation_energy_eV_per_atom": -0.973, "energy_above_hull_meV_per_atom": 105, "band_gap_eV": 0.0, "states_at_fermi_level_per_eV_per_atom": 0.2, "unenhanced_sommerfeld_coefficient_mJ_per_K2_per_mol_of_atoms": 0.48, "density_g_per_cm3": 5.9, "volume_Å3_per_atom": 9.61, "magnetic_order": "antiferromagnetic", "kind_of_order_is_decided_in_this_method": true, "net_moment_μB_per_formula_unit": 0.0, "dimensions_of_bonding": 3, "is_polar": false, "nearest_neighbours_Å": {"Cu–O": 1.82, "Mn–O": 1.87}, "neighbours": {"Cu1": "6 O (2 at 1.82, 2 at 1.90 and 2 at 2.63 Å) [CuO₄ square, angles 86 to 94°; 2 more O at 3.03 Å]", "Cu2": "6 O (4 at 1.87 to 1.94 and 2 at 2.34 to 2.56 Å) [1 more O at 2.70 Å]", "Mn": "6 O (2 at 1.87, 2 at 1.92 and 2 at 1.93 Å) [MnO₆ octahedron, angles 81 to 99°]", "O1": "3 Cu (1 at 1.82, 1 at 1.88 and 1 at 2.56 Å) and 1 Mn at 1.87 Å", "O2": "3 Cu (1 at 1.90, 1 at 1.94 and 1 at 2.34 Å) and 1 Mn at 1.93 Å", "O3": "3 Cu (1 at 1.87, 1 at 1.90 and 1 at 2.63 Å) and 1 Mn at 1.92 Å"}, "shortest_distances_of_other_pairs_Å": {"Cu–Cu": 2.7, "Cu–Mn": 2.88}, "lowest_mixture_of_other_formulas": [{"formula": "Cu3O4", "space_group": "P2_1/c", "share_of_atoms": 0.7, "formation_energy_eV_per_atom": -0.753, "structure_is_by_analogy": true}, {"formula": "MnO2", "space_group": "P4_2/mnm", "share_of_atoms": 0.3, "formation_energy_eV_per_atom": -1.836, "structure_is_from": "the Materials Project"}], "energy_above_that_mixture_meV_per_atom": 105}, "notes_on_the_results": {"notes": ["DFT reaches this structure both by itself and after a learned potential has taken the relaxation's first steps. No distortion of lower symmetry was looked for, except any that an order of spins or orbitals brings, so the crystal may be unstable against one.", "The states at the Fermi level are averaged over about 0.1 eV. Its bands overlap so little that this average may be what gives it most of them, so they and the Sommerfeld coefficient are only rough.", "Through its 6 O, Cu1 shares faces with 2 Cu, and corners with 6 Cu (Cu–O–Cu 97 to 125°) and 6 Mn. Through its 6 O, Cu2 shares a face with 1 Cu, edges with 1 Cu and 2 Mn, and corners with 7 Cu (Cu–O–Cu 97 to 135°) and 2 Mn. Through its 6 O, Mn shares edges with 4 Cu, and corners with 10 Cu.", "Another structure of this formula, one from Alexandria in space group Cmmm, lies 25 meV per atom below the crystal. That structure has a formation energy of −0.997 eV per atom and 9.9 Å³ per atom, and is listed with 10 atoms in its primitive cell. On its own mesh of k-points, that structure's gap is zero in r²SCAN+U (a full calculation may find another magnetic order, and a gap that differs by about 1 eV).", "Occupations of the d shells' natural orbitals, out of 1 for each spin, with U = 1.7 eV on Mn: Mn, majority 0.99 × 2, 0.98, 0.51, 0.49 and minority 0.32, 0.31, 0.15, 0.12, 0.10.", "The electrons with a U may settle in several states, and this is the lowest that a search found in this cell.", "It has no gap, as the valence and conduction bands overlap, by at least 0.14 eV.", "The crystal comes out as a metal with its U, which suits insulators: a U favours moments, and an order of charges or orbitals that would open a gap can be missed."]}, "run_times": {"relaxation_and_ground_state": ["The learned potential PET-OMat, first guess at the structure, which DFT may not use (20 atoms): 11 s on 4 vCPUs (AMD EPYC).", "r²SCAN+U single point, 11 runs (20 atoms, spin-polarised): from 20 s to 40 s (both of those: 48 k-points) on 4 vCPUs (AMD EPYC), summing to 5.4 min.", "r²SCAN+U single point, 34 runs: from 8 s (20 atoms, 150 k-points, light settings) to 1.9 min (40 atoms, 240 k-points, spin-polarised) on 16 vCPUs, summing to 13 min.", "r²SCAN+U search for the lowest filling of the orbitals, 3 runs (spin-polarised, light settings): from 30 s (40 atoms, 9 k-points) to 60 s (20 atoms, 18 k-points) on 4 vCPUs (AMD EPYC), summing to 2.4 min.", "r²SCAN+U relaxation, 4 runs (spin-polarised): from 13 s (20 atoms, 72 k-points, 2 steps) to 1.9 min (40 atoms, 112 k-points, 6 steps) on 16 vCPUs (AMD EPYC), summing to 3.6 min.", "r²SCAN+U single point, 2 runs (20 atoms, 150 k-points, spin-polarised, light settings): 30 to 48 s each on 16 vCPUs (AMD EPYC).", "r²SCAN+U single point with band energies, 3 runs (40 atoms, 240 k-points, spin-polarised): from 81 s (bands at 9 k-points) to 2.5 min (bands at 184 k-points) on 16 vCPUs (AMD EPYC), summing to 5.5 min.", "Together these used 6.8 vCPU-hours."]}}